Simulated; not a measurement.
{"formula": "WTe2", "space_group": "Pmn2_1", "property": "cell", "units": {"volume": "Å³ per atom", "a": "Å", "b": "Å", "c": "Å"}, "notes": ["A calculated cell leaves out zero-point and thermal expansion, unless its method names them.", "The starting structure is a calculated one from the Materials Project, with 12 atoms in the primitive cell.", "The ground states with a U are in PBE+U (U = 6.2 eV on W).", "Each ground state has the lowest of a few collinear magnetic orders, which needn't be the real crystal's.", "A method without structure_from relaxed the crystal itself. Its time sums all of its runs on this crystal, with any search of magnetic orders. A method with structure_from starts from that ground state, whose runs its time leaves out, and so does one with relaxed_again_from, which then relaxes the crystal by its own method. Runs on elements and free atoms, which many crystals share, are mostly left out too. Machines differ, so like runs' times can differ severalfold. K-points are counted before symmetry."], "caution": "Some of these results are doubtful; see the notes after them.", "calculated": {"the local density approximation": [{"method": "LDA", "program": "our DFT code", "values": {"volume": 24.66, "a": 3.446, "b": 6.216, "c": 13.812}, "magnetic_order": "none", "vCPU_hours": 1.1, "longest_run": "Our DFT code, LDA single point with band energies (12 atoms, 160 k-points, bands at 461 k-points): 87 s on 16 vCPUs (Intel Xeon)"}], "GGAs": [{"method": "AM05", "program": "VASP 6.6.1", "caution": "Some of these results are doubtful; see the notes after them.", "values": {"volume": 40.79, "a": 3.431, "b": 6.247, "c": 22.837}, "magnetic_order": "none"}, {"method": "BLYP", "program": "our DFT code", "caution": "Some of these results are doubtful; see the notes after them.", "values": {"volume": 56.09, "a": 3.625, "b": 6.436, "c": 28.847}, "magnetic_order": "none", "vCPU_hours": 1.8, "longest_run": "Our DFT code, BLYP relaxation (12 atoms, 120 k-points, 29 steps): 4.0 min on 16 vCPUs (Intel Xeon)"}, {"method": "PBE", "program": "our DFT code", "values": {"volume": 29.54}, "magnetic_order": "none", "vCPU_hours": 1.0, "longest_run": "Our DFT code, PBE single point with band energies (12 atoms, 140 k-points, bands at 421 k-points): 76 s on 16 vCPUs (Intel Xeon)"}, {"method": "PBEsol", "program": "our DFT code", "values": {"volume": 25.68, "a": 3.452, "b": 6.25, "c": 14.28}, "magnetic_order": "none", "vCPU_hours": 0.56, "longest_run": "Our DFT code, PBEsol single point with band energies (12 atoms, 160 k-points, bands at 446 k-points): 45 s on 16 vCPUs (AMD EPYC)"}, {"method": "revPBE", "program": "our DFT code", "caution": "Some of these results are doubtful; see the notes after them.", "values": {"volume": 39.68, "a": 3.526, "b": 6.355, "c": 21.253}, "magnetic_order": "none", "vCPU_hours": 0.84, "longest_run": "Our DFT code, revPBE relaxation (12 atoms, 120 k-points, 16 steps): 62 s on 16 vCPUs (AMD EPYC)"}, {"method": "RPBE", "program": "our DFT code", "caution": "Some of these results are doubtful; see the notes after them.", "values": {"volume": 36.11, "a": 3.537, "b": 6.363, "c": 19.254}, "magnetic_order": "none", "vCPU_hours": 1.0, "longest_run": "Our DFT code, RPBE single point with band energies (12 atoms, 120 k-points, bands at 138 k-points): 56 s on 16 vCPUs (Intel Xeon)"}], "GGAs with dispersion forces": [{"method": "BEEF-vdW", "program": "VASP 6.6.1", "values": {"volume": 27.91, "a": 3.515, "b": 6.342, "c": 15.024}, "magnetic_order": "none"}, {"method": "optB86b-vdW", "program": "VASP 6.6.1", "values": {"volume": 26.04, "a": 3.497, "b": 6.284, "c": 14.216}, "magnetic_order": "none"}, {"method": "optB88-vdW", "program": "VASP 6.6.1", "values": {"volume": 26.82, "a": 3.539, "b": 6.318, "c": 14.393}, "magnetic_order": "none"}, {"method": "PBE+D3", "program": "our DFT code", "values": {"volume": 24.77, "a": 3.484, "b": 6.268, "c": 13.612}, "magnetic_order": "none", "vCPU_hours": 0.88, "longest_run": "Our DFT code, PBE+D3 single point with band energies (12 atoms, 160 k-points, bands at 474 k-points): 70 s on 16 vCPUs (Intel Xeon)"}, {"method": "rev-vdW-DF2", "program": "VASP 6.6.1", "values": {"volume": 26.06, "a": 3.501, "b": 6.287, "c": 14.206}, "magnetic_order": "none"}, {"method": "revPBE+D3", "program": "our DFT code", "values": {"volume": 23.77, "a": 3.471, "b": 6.243, "c": 13.163}, "magnetic_order": "none", "vCPU_hours": 0.77, "longest_run": "Our DFT code, revPBE+D3 single point with band energies (12 atoms, 160 k-points, bands at 495 k-points): 48 s on 16 vCPUs (AMD EPYC)"}, {"method": "rVV10", "program": "VASP 6.6.1", "values": {"volume": 27.24, "a": 3.568, "b": 6.374, "c": 14.376}, "magnetic_order": "none"}, {"method": "vdW-DF-cx", "program": "VASP 6.6.1", "values": {"volume": 25.38, "a": 3.477, "b": 6.259, "c": 13.997}, "magnetic_order": "none"}, {"method": "vdW-DF2", "program": "VASP 6.6.1", "values": {"volume": 29.99, "a": 3.669, "b": 6.49, "c": 15.113}, "magnetic_order": "none"}, {"method": "vdW-DF3-opt2", "program": "VASP 6.6.1", "values": {"volume": 25.86, "a": 3.497, "b": 6.281, "c": 14.126}, "magnetic_order": "none"}], "meta-GGAs": [{"method": "LAK", "program": "VASP 6.6.1", "values": {"volume": 28.97, "a": 3.547, "b": 6.376, "c": 15.371}, "magnetic_order": "none"}, {"method": "MS2", "program": "VASP 6.6.1", "values": {"volume": 27.0, "a": 3.429, "b": 6.251, "c": 15.118}, "magnetic_order": "none"}, {"method": "OFR2", "program": "VASP 6.6.1", "values": {"volume": 26.44}, "magnetic_order": "none"}, {"method": "revTPSS", "program": "VASP 6.6.1", "values": {"volume": 26.36, "a": 3.439, "b": 6.254, "c": 14.706}, "magnetic_order": "none"}, {"method": "r²SCAN", "program": "our DFT code", "values": {"volume": 27.86, "a": 3.512, "b": 6.304, "c": 15.097}, "magnetic_order": "none", "vCPU_hours": 1.1, "longest_run": "Our DFT code, r²SCAN single point with band energies (12 atoms, 140 k-points, bands at 423 k-points): 81 s on 16 vCPUs (Intel Xeon)"}, {"method": "r²SCAN+D3", "program": "our DFT code", "values": {"volume": 26.1, "a": 3.498, "b": 6.275, "c": 14.269}, "magnetic_order": "none", "vCPU_hours": 1.0, "longest_run": "Our DFT code, r²SCAN+D3 relaxation (12 atoms, 120 k-points, 10 steps): 79 s on 16 vCPUs (Intel Xeon)"}, {"method": "r²SCAN+D4", "program": "our DFT code", "values": {"volume": 26.56, "a": 3.503, "b": 6.284, "c": 14.476}, "magnetic_order": "none", "vCPU_hours": 0.93, "longest_run": "Our DFT code, r²SCAN+D4 relaxation (12 atoms, 140 k-points, 9 steps): 4.5 min on 4 vCPUs (Intel Xeon Platinum 8259CL)"}, {"method": "r²SCAN+rVV10", "program": "our DFT code", "values": {"volume": 26.34, "a": 3.5, "b": 6.278, "c": 14.383}, "magnetic_order": "none", "vCPU_hours": 0.77, "longest_run": "Our DFT code, r²SCAN+rVV10 single point (12 atoms, 30 k-points, spin-polarised): 60 s on 4 vCPUs (Intel Xeon)"}, {"method": "r²SCAN-L", "program": "VASP 6.6.1", "values": {"volume": 28.01, "a": 3.529, "b": 6.314, "c": 15.083}, "magnetic_order": "none"}, {"method": "SCAN", "program": "VASP 6.6.1", "values": {"volume": 27.02}, "magnetic_order": "none"}], "functionals with a Hubbard U": [{"method": "PBE+U", "program": "our DFT code", "caution": "Some of these results are doubtful; see the notes after them.", "values": {"volume": 33.77}, "magnetic_order": "ferrimagnetic", "vCPU_hours": 28, "longest_run": "Our DFT code, PBE+U relaxation (24 atoms, 48 k-points, spin-polarised, 19 steps): 9.5 min on 16 vCPUs (AMD EPYC)", "notes_on_the_results": {"notes": ["Its relaxed structure has space group R3m, to within 0.1 Å."]}}], "hybrid functionals": [{"method": "B3LYP", "program": "our DFT code", "caution": "Some of these results are doubtful; see the notes after them.", "values": {"volume": 48.88, "a": 3.574, "b": 6.378, "c": 25.727}, "magnetic_order": "none", "vCPU_hours": 14, "longest_run": "Our DFT code, B3LYP single point (12 atoms, 32 k-points, spin-polarised): 17 min on 16 vCPUs (Intel Xeon)"}, {"method": "HSE06", "program": "our DFT code", "values": {"volume": 28.66, "a": 3.461, "b": 6.289, "c": 15.799}, "magnetic_order": "none", "vCPU_hours": 11, "longest_run": "Our DFT code, HSE06 relaxation (12 atoms, 32 k-points, 9 steps): 19 min on 16 vCPUs (Intel Xeon)"}, {"method": "HSE06+D3", "program": "our DFT code", "values": {"volume": 23.68, "a": 3.435, "b": 6.19, "c": 13.362}, "magnetic_order": "none", "vCPU_hours": 11, "longest_run": "Our DFT code, HSE06+D3 relaxation (12 atoms, 40 k-points, 11 steps): 16 min on 16 vCPUs (AMD EPYC)"}, {"method": "HSEsol", "program": "our DFT code", "values": {"volume": 26.18, "a": 3.432, "b": 6.237, "c": 14.672}, "magnetic_order": "none", "vCPU_hours": 8.3, "longest_run": "Our DFT code, HSEsol relaxation (12 atoms, 32 k-points, 8 steps): 12 min on 16 vCPUs (AMD EPYC)"}, {"method": "PBE0", "program": "our DFT code", "values": {"volume": 28.66}, "magnetic_order": "none", "vCPU_hours": 9.4, "longest_run": "Our DFT code, PBE0 single point (12 atoms, 32 k-points, spin-polarised): 6.2 min on 16 vCPUs (AMD EPYC)"}, {"method": "r²SCAN0", "program": "our DFT code", "values": {"volume": 27.61, "a": 3.483, "b": 6.276, "c": 15.159}, "magnetic_order": "none", "vCPU_hours": 14, "longest_run": "Our DFT code, r²SCAN0 relaxation (12 atoms, 32 k-points, spin-polarised, 7 steps): 12 min on 16 vCPUs (Intel Xeon)"}, {"method": "r²SCANh", "program": "our DFT code", "values": {"volume": 27.77, "a": 3.499, "b": 6.294, "c": 15.13}, "magnetic_order": "none", "vCPU_hours": 7.3, "longest_run": "Our DFT code, r²SCANh single point (12 atoms, 32 k-points, spin-polarised): 6.4 min on 16 vCPUs (AMD EPYC)"}]}, "notes_on_the_results": {"notes_on_several_methods": [{"methods": ["AM05", "BLYP", "revPBE", "RPBE", "B3LYP"], "note": "Its relaxation moved far from the starting structure, so its bonding may differ from the real crystal's."}, {"methods": ["AM05", "BLYP", "revPBE", "RPBE", "PBE+U", "B3LYP"], "note": "Its layers, chains or molecules are all but unbound in this functional, so its volume probably depends on where the relaxation stopped."}, {"methods": ["PBE", "OFR2", "SCAN", "PBE0"], "note": "Its relaxed structure has space group Pnma."}, {"methods": ["vdW-DF2", "r²SCAN", "HSE06", "HSEsol", "r²SCAN0", "r²SCANh"], "note": "Its relaxed structure has space group Pnma, to within 0.1 Å."}]}}